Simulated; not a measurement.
{"title": "H₂O(g) + Cl* → OH* + HCl(g), at a surface Ga atom on GaN(11-20)", "sort": "exchange with a surface group", "process": "epitaxy on GaN from the vapour, or its doping, pretreatment or contamination", "equation": "H₂O(g) + Cl* → OH* + HCl(g)", "surface": "GaN(11-20): the unreconstructed a-plane. It is clean but for the reacting site. The site is two bonded surface atoms (Ga and N), of which the first bears Cl and the second H. The step takes place at the first of those two atoms. In the equation, * marks a group on the surface.", "molecules": ["water"], "series": [{"series": "exchange with a surface group, as the reaction changes (crystal: GaN; face: (11-20); cover of the other sites: none; other atom's group: H; at a surface Ga atom)", "what_changes": "the reaction", "here": "H₂O(g) + Cl* → OH* + HCl(g)"}, {"series": "exchange with a surface group, as the face changes (reaction: H₂O(g) + Cl* → OH* + HCl(g); crystal: GaN; cover of the other sites: none; other atom's group: H; at a surface Ga atom)", "what_changes": "the face", "here": "(11-20)"}, {"series": "exchange with a surface group, as the crystal changes (reaction: H₂O(g) + Cl* → OH* + HCl(g); face: (11-20); cover of the other sites: none; other atom's group: H)", "what_changes": "the crystal", "here": "GaN, at a surface Ga atom"}], "method": {"slab": "The slab has 5 atomic layers, and was built at the bulk's r²SCAN+rVV10 lattice constants. Its lowest layer is held, as is the underside's ending of H. The top's reconstruction and cover were chosen, and weren't tested against others. For this record DFT relaxed all but the 32 held atoms of the slab's 98 (Ga₄₀N₄₀H₁₇Cl), in a periodic cell of 11.01 by 10.35 Å at 90° (1.14 nm²) that is 22.5 Å high. Any DFT that went into making the slab beforehand, as for its lattice constants, was done in our DFT code, another plane-wave PAW code.", "dft": "Plane-wave PAW DFT in VASP 6.6.1, with a cutoff of 500 eV, a 2×2 mesh of k-points shifted from Γ by 0.5 and 0.5 of a step, Gaussian smearing of 0.02 eV and a dipole correction. Each gas is one molecule in a box, at the same cutoff. The PAW datasets are VASP's Cl_h, Ga_d, H_GW, N_GW_new and O_GW_new, whose projectors are applied in real space on slabs. Structures were converged on r²SCAN+rVV10's own forces, to 0.03 eV/Å unless a doubt says otherwise, by our optimiser, in which a learned potential only chooses the next point. Each energy is then a single point from a fresh start, with its total moment held at a whole number. Where a closed shell on a slab had orbitals that polarise easily, or a narrow gap, a start with opposed moments was tried too, and a triplet if that won, if the gap was narrow or, in r²SCAN+rVV10, if one atom had filled and empty levels close together. A molecule with a small gap was tried at other total moments. Other methods began from r²SCAN+rVV10's moments, and on a slab kept an open shell's total. The lowest state is given, and that search can miss a lower one. The values in HSE06-D3(BJ), rev-vdW-DF2 and RPBE are such single points on r²SCAN+rVV10's structures, and not those methods' own minima or saddles. RPBE has no dispersion term, so can put a state that dispersion binds, as it does a large adsorbed molecule, far too high. Short launches in RPBE start each run, seed its spins, and print the charges of r²SCAN+rVV10's orbitals, which they then hold still. Their energies and forces, of which VASP can warn, aren't used.", "search": "Paths were searched with the potential PET-MAD (PET-MAD-S 1.6, learned from r²SCAN without spin), with D3(BJ) added. From 1 choice of reacting atoms it relaxed 80 poses with the bonds half made, tried to climb from 11 of them to saddles, and drove the bonds from 10 other starts, and found 9 paths, repeats included. One of the lowest paths was then tried in DFT. A lower path, or another reaction altogether, may exist. Any barrier between the gas and the path's start wasn't searched for in DFT.", "zero_point_terms": "They are harmonic, from the vibrations of 9 atoms at and around the reacting bonds, with all the others held. Each is for r²SCAN+rVV10's own states, and needn't suit a method whose value is between others. DFT's are from central differences of 0.03 Å, which soften the turning of an X–H, so that a free H₂'s or HF's reads up to about 200i cm⁻¹. "}, "known_errors": ["This sort of step hasn't been checked against measurements. Where 17 of our saddles' energies from the gas were set against experiments, mostly for small molecules on silicon and metals, r²SCAN+rVV10 was off by 0.38 eV on average (70% of their mean size), and too low in 16. On the same structures the error was 0.30 eV (55%) in rev-vdW-DF2, 0.28 eV (51%) in RPBE. These checks, and any counts of repeated searches, are from calculations in our DFT code, another code. On our DFT code's structures for 81 cases, VASP's barriers and energies differed from that code's by a mean 0.016 eV in r²SCAN+rVV10 (1.4% of their mean size), by 0.009 eV or less in HSE06-D3(BJ) and RPBE (under 1%), and by 0.031 eV in rev-vdW-DF2 (3%). In the 38 quickest of 64 cases that were repeated whole, r²SCAN+rVV10's values differed by a median 0.013 eV (1%). But three of those searches ended with another path or site, and had values up to fourfold, or 1.5 eV, apart.", "In 94 random steps of this kind, a second search with two to four times the tries found a path more than 0.1 eV lower, or one with no barrier, in 6, where barriers averaged 1.0 eV. Six slower ones hadn't ended, and neither search can find a mechanism that wasn't among its routes.", "In our DFT code, a finer k-mesh moved barriers and reaction energies by under 0.01 eV on average (under 1%), and by 0.17 eV at most.", "Energies are electronic ones, extrapolated to no smearing, with no zero-point, thermal or entropy terms and no spin–orbit coupling. They hold for this slab and coverage, and the slab's size wasn't varied for this case."], "doubts": ["Some of these results are doubtful; see the notes after them."], "reacting_bonds": {"site_and_mechanism": "the molecule's H atom bonds to the surface group's Cl atom, and the rest of the molecule stays on the surface", "bonds_to_form": ["H100–Cl98"], "bonds_to_break": ["O99–H100"], "pairs_that_the_search_drew_together": ["O99–Ga10"], "bonds_free_to_break_or_stay": ["Ga10–Cl98"]}, "outcome": "No saddle was found. The atoms were dragged into the product's bonding, and fell out of it when they were let go. So as far as it was followed, the step needs only the rise to the products apart. The rest of the way to the gas wasn't calculated.", "values": [{"quantity": "rise with no saddle", "definition": "The energy of the products apart less that of the adsorbed complex. r²SCAN+rVV10 found no saddle on the way. The other methods didn't test for one.", "eV": {"r²SCAN+rVV10": 2.35, "HSE06-D3(BJ)": 2.36, "rev-vdW-DF2": 2.09, "RPBE": 1.57}, "agreement": "The slab's 3 methods with dispersion span 0.27 eV, or 11% of r²SCAN+rVV10's value.", "zero_point_term_to_add_eV": {"r²SCAN+rVV10": -0.16}}, {"quantity": "adsorption energy", "definition": "The energy of the adsorbed complex less that of the reactants apart. It's negative where the gas binds, before it reacts. Only places near the reacting sites were searched.", "eV": {"r²SCAN+rVV10": -1.75, "HSE06-D3(BJ)": -1.63, "rev-vdW-DF2": -1.56, "RPBE": -0.99}, "agreement": "The slab's 3 methods with dispersion agree on the sign, and span 0.19 eV, or 11% of r²SCAN+rVV10's value. RPBE, without dispersion, has the same sign as r²SCAN+rVV10.", "zero_point_term_to_add_eV": {"r²SCAN+rVV10": 0.11}}, {"quantity": "reaction energy", "definition": "The energy of the products apart less that of the reactants apart. It's negative where the step releases energy. The surface after was relaxed from this path's end, and may not be in its lowest form.", "eV": {"r²SCAN+rVV10": 0.59, "HSE06-D3(BJ)": 0.73, "rev-vdW-DF2": 0.53, "RPBE": 0.58}, "agreement": "The slab's 3 methods with dispersion agree on the sign, and span 0.20 eV, or 34% of r²SCAN+rVV10's value. RPBE, without dispersion, has the same sign as r²SCAN+rVV10.", "zero_point_term_to_add_eV": {"r²SCAN+rVV10": -0.04}}], "notes": ["HSE06-D3(BJ)'s exact exchange is on VASP's coarser grid (PRECFOCK = Fast). "], "states": {"about": "All of these are r²SCAN+rVV10's, unless a key names another method. An atom's number is its place in the cell, and a bonded neighbour is any atom within about 1.3 times the sum of the covalent radii, which at a saddle can be a mere contact. Energies count from the surface before the step, with any arriving gas far away. Stiff vibrations are the harmonic ones above 1300 cm⁻¹, of the atoms around the reacting bonds alone. A slab's gap and edges are those of the whole thin slab at its k-points, surface states and underside included, so they aren't the material's own. Those points omit Γ, so they can overstate even the slab's gap, and serve only to compare states. Where a molecule has no bound empty level, its LUMO is a state of its box. The dipole is the whole cell's, and is positive where its positive end is on top. Bader's charges are from VASP's smooth valence density, in basins that critic2 found, and in tests lay up to 0.23 e from those of our DFT code (about 6% of Si's, and 10% of H's). ", "in_order": [{"state": "the surface before the step", "is": "a minimum", "lengths_Å": {"Ga10–Cl98": 2.17}, "stiff_vibrations_per_cm": [3439], "bonded_neighbours_Å": {"Ga10": "N12 1.87, N24 1.97, N7 2.02, Cl98 2.17", "Cl98": "Ga10 2.17"}, "bader_charges_e": {"Ga10": 1.63, "Cl98": -0.63}, "gap_eV": {"r²SCAN+rVV10": 2.8, "HSE06-D3(BJ)": 3.69}, "band_edges_from_the_vacuum_eV": {"r²SCAN+rVV10": {"highest_filled": -6.31, "lowest_empty": -3.51}, "HSE06-D3(BJ)": {"highest_filled": -6.79, "lowest_empty": -3.11}}, "dipole_e_Å": -0.2}, {"state": "the arriving gas", "is": "a molecule of H₂O", "lengths_Å": {"O99–H100": 0.96}, "stiff_vibrations_per_cm": [1631, 3777, 3881], "bonded_neighbours_Å": {"O99": "H101 0.96, H100 0.96", "H100": "O99 0.96"}, "bader_charges_e": {"O99": -1.24, "H100": 0.61}, "homo_lumo_gap_eV": {"r²SCAN+rVV10": 7.2, "HSE06-D3(BJ)": 7.96}}, {"state": "the adsorbed complex", "is": "a minimum off the path, the lowest that was found with the gas whole, which may lie at another site", "energy_eV": -1.75, "lengths_Å": {"O99–H100": 1.02, "O99–Ga14": 1.99, "H100–N12": 1.81}, "stiff_vibrations_per_cm": [1665, 2804, 3439, 3545], "bonded_neighbours_Å": {"N12": "Ga13 1.85, Ga10 1.89, Ga30 1.94", "Ga14": "N16 1.87, N11 1.89, N28 1.98, O99 1.99", "O99": "H101 0.98, H100 1.02, Ga14 1.99", "H100": "O99 1.02"}, "bader_charges_e": {"N12": -1.57, "Ga14": 1.67, "O99": -1.32, "H100": 0.66, "sum over the atoms from the gas": 0.02}, "gap_eV": {"r²SCAN+rVV10": 2.86, "HSE06-D3(BJ)": 3.72}, "dipole_e_Å": -0.09, "other_bonds_since_the_reactants": "Ga14–O99 formed"}, {"state": "the path's start", "is": "a minimum", "energy_eV": -1.49, "lengths_Å": {"H100–Cl98": 4.99, "O99–H100": 0.97, "O99–Ga10": 3.88, "Ga10–Cl98": 2.18}, "other_bonds_since_the_reactants": "Ga13–O99 formed"}, {"state": "the path's end", "is": "no minimum, but the point to which the atoms were dragged", "energy_eV": 0.41, "lengths_Å": {"H100–Cl98": 1.28, "O99–H100": 3.07, "O99–Ga10": 3.37, "Ga10–Cl98": 4.44}, "other_bonds_since_the_reactants": "Ga13–O99 formed"}, {"state": "the surface after the step", "is": "a minimum", "lengths_Å": {"O99–Ga10": 3.39}, "stiff_vibrations_per_cm": [3190, 3687], "bonded_neighbours_Å": {"Ga10": "N12 1.80, N24 1.90, N7 1.93", "O99": "H101 0.97, Ga13 1.85"}, "bader_charges_e": {"Ga10": 1.5, "O99": -1.3}, "gap_eV": {"r²SCAN+rVV10": 2.72, "HSE06-D3(BJ)": 3.59}, "band_edges_from_the_vacuum_eV": {"r²SCAN+rVV10": {"highest_filled": -6.08, "lowest_empty": -3.36}, "HSE06-D3(BJ)": {"highest_filled": -6.54, "lowest_empty": -2.95}}, "dipole_e_Å": -0.07, "other_bonds_since_the_reactants": "Ga13–O99 formed"}, {"state": "the leaving gas", "is": "a molecule of HCl", "lengths_Å": {"H100–Cl98": 1.28}, "stiff_vibrations_per_cm": [2971], "bonded_neighbours_Å": {"Cl98": "H100 1.28", "H100": "Cl98 1.28"}, "bader_charges_e": {"Cl98": -0.29, "H100": 0.29}, "homo_lumo_gap_eV": {"r²SCAN+rVV10": 7.8, "HSE06-D3(BJ)": 8.31}}]}, "structures": {"about": "Positions in Å of the reacting groups and the atoms that hold them, with the vacuum along +z. The slab is periodic in its plane, so two bonded atoms may be printed a cell apart. The minima and saddles are r²SCAN+rVV10's.", "the path's start": "N7 4.59 4.54 13.63; Ga10 6.45 5.30 13.77; N12 6.37 7.15 13.65; Ga13 4.65 7.86 13.59; N24 7.30 4.56 12.14; Cl98 7.18 4.54 15.68; O99 3.28 7.19 14.95; H100 3.31 7.69 15.78; H101 2.30 7.25 14.56", "the surface after the step": "N7 4.60 4.52 13.64; Ga10 6.32 5.38 13.45; N12 6.40 7.17 13.66; Ga13 4.59 7.82 13.77; N24 7.32 4.54 12.08; O99 3.69 6.83 15.04; H101 2.75 7.07 15.02"}, "notes_on_the_results": {"doubts": ["The OH ends on a neighbouring Ga atom, and on the group's own site it lies about 0.13 eV higher in r²SCAN+rVV10.", "In the adsorbed complex, from which the rise with no saddle counts, the gas is bonded to Ga14 and not to the reacting site. It binds there by 1.75 eV in r²SCAN+rVV10, so much of that value may be its release, and not the reaction's own barrier."]}, "run_times": ["relaxations with the learned potential PET-MAD and D3(BJ) (98 atoms): 35 s on 8 vCPUs (AMD EPYC).", "search for the step's paths with the learned potential PET-MAD and D3(BJ) (101 atoms): 905 s on 16 vCPUs (Intel Xeon).", "r²SCAN+rVV10 relaxation in VASP, with the learned potential PET-MAD choosing the steps, 5 runs (98 to 101 atoms): 529 to 3,352 s each on 32 vCPUs (AMD EPYC).", "r²SCAN+rVV10 single point in VASP, after a rough start in RPBE, 7 runs (98 to 101 atoms): 471 to 638 s each on 32 vCPUs (AMD EPYC, Intel Xeon).", "r²SCAN+rVV10 relaxation of a molecule in VASP, with the learned potential PET-MAD choosing the steps, 2 runs (2 to 3 atoms): 62 to 133 s each on 8 vCPUs (AMD EPYC, Intel Xeon).", "r²SCAN+rVV10 single point of a molecule in VASP, after a rough start in RPBE, 2 runs (2 to 3 atoms): 81 to 155 s each on 8 vCPUs (AMD EPYC).", "r²SCAN+rVV10 search for saddles and their ends in VASP, with the learned potential PET-MAD choosing the steps (101 atoms): 17,275 s on 32 vCPUs (AMD EPYC).", "rev-vdW-DF2 single point of a molecule in VASP, after a rough start in RPBE, 2 runs (2 to 3 atoms): 41 to 42 s each on 8 vCPUs (AMD EPYC, Intel Xeon).", "RPBE single point of a molecule in VASP, after a rough start in RPBE, 2 runs (2 to 3 atoms): 19 to 24 s each on 8 vCPUs (AMD EPYC, Intel Xeon).", "HSE06-D3(BJ) single point of a molecule in VASP, after a rough start in RPBE, 2 runs (2 to 3 atoms): 28 to 37 s each on 8 vCPUs (AMD EPYC, Intel Xeon).", "rev-vdW-DF2 single point in VASP, after a rough start in RPBE, 3 runs (98 to 101 atoms): 297 to 448 s each on 32 vCPUs (AMD EPYC).", "RPBE single point in VASP, after a rough start in RPBE, 3 runs (98 to 101 atoms): 244 to 315 s each on 32 vCPUs (AMD EPYC, Intel Xeon).", "HSE06-D3(BJ) single point in VASP, after a rough start in RPBE, 3 runs (98 to 101 atoms): 3,609 to 5,063 s each on 32 vCPUs (AMD EPYC).", "r²SCAN+rVV10 force constants by finite differences in VASP, 3 runs (98 to 101 atoms): 9,797 to 12,669 s each on 32 vCPUs (AMD EPYC).", "r²SCAN+rVV10 force constants by finite differences in VASP, 2 runs (2 to 3 atoms): 259 to 594 s each on 8 vCPUs (AMD EPYC, Intel Xeon)."]}